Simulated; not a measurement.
{"step": "a step that breaks Si4–F238, Hf153–O230, O158–Hf215, Hf213–O239 and O239–H241 and forms Si4–O239, O123–Hf211, O125–H241, Hf153–F238 and Hf179–O181, which the search gave in place of Si–F + H₂O → Si–OH + HF", "site": "a dangling bond on Si, backed by two Si and one O", "place": "0.6 Å into the Si from interface 2, the lower (001) face of Si under HfO₂", "stack": "HfO₂ on Si(001)", "model": "The clean cell has 237 atoms and is 10.9 × 10.9 Å in the plane. It repeats 17 Å of Si and 14 Å of amorphous HfO₂, with no vacuum. The cell is a periodic stack of 17 Å of Si(001), at its own r²SCAN lattice in the plane, and 14 Å of amorphous HfO₂, of about 10.0 g/cm³. The channel's two faces have 24 Si–O and 4 Si–H bonds, and 2 Si–Si between their own atoms. The film has just enough oxygen to close every shell. The learned potentials NEP89 and PET-MAD melted the film and cooled it over about 160 ps, with restraints that kept the faces' chosen bonds, the layers and a small dipole, and kept it from crystallising. It was chosen from several such quenches for a clean gap and a weak field in the channel, in r²SCAN. r²SCAN made and undid 24 defects in it, to let it settle, and relaxed its atoms and its period. A real interface has many local structures, and this is only one model.", "method": "Plane-wave PAW DFT in our DFT code, with waves that fade out about a cutoff of 510 eV and end at 561, the one k-point (¼, ¼, ¼) and 0.01 eV of Gaussian smearing. A model of springs sketched routes for this step, with its possible partners and the sides from which they meet. PET-MAD and another learned potential followed those, and proposed 7 routes. The meta-GGA r²SCAN took a single point at each one's top, and relaxed the ends of each, with all atoms free in a fixed lattice. It ran a climbing-image nudged elastic band of five inner images on 3 of them, and the one with about the lowest top is given, with a preference for the named bonds and for low ends. The screened hybrid HSE06 then relaxed that route's ends and band again. The values in the double range-separated hybrid HISS are single points on HSE06's structures. The values in r²SCAN+rVV10 and the GGA RPBE are single points on r²SCAN's structures. The periodic images of each stage's fitted dipole are removed by this study's own model of layered dielectrics. Every functional's start, top and end were solved with a search for lower electronic states. This is one step at one site of one model, and another mechanism can be lower. The energies have no vibrations, tunnelling or temperature.", "known_errors": "Against 10 measured activation energies of H₂'s reaction with dangling bonds and of the H's loss, with zero-point terms, HSE06 was 0.35 eV off on average (16% of their size). That missed our marks, but beat predicting no change between like cases. The others' mean misses were: HISS 0.36 eV (17%), r²SCAN 0.39 eV (18%). At the Si and Ge of a channel, its barriers counted from H₂ in the gas were on average 0.33 eV too low (21%), and its energies to free an H atom 0.48 eV too high (18%). Some of the measured barriers count from H₂ dissolved in the oxide, which could move that first error by 0.1 eV (6%) either way. Those are all in Si, SiGe, SiC or SiO₂, and no other material's, passivant's or step's energy was checked. In 162 cases drawn at random, a wider search from another seed found a top over 0.1 eV lower in r²SCAN for 11, by up to 1.05 eV (65% of its barrier). In 124 cases, VASP's r²SCAN barrier on the same structures differed by 0.01 eV on average (0.9%). A site alone was relaxed once from the clean stack's structure, with no search for lower forms. ", "notes": ["The path was begun for the named step, so a more direct one between these ends can be much lower.", "In HSE06 and r²SCAN the step between the relaxed ends differs from its name, as O125–H241 also forms and F238–H241 is parted at both ends.", "In HSE06 and r²SCAN the program warned that an end may lie above its minimum, which would make the barrier from it too low.", "In HSE06 the path passes a well of at least 0.47 eV, so it is more than one step, and only one of its tops was climbed.", "In HSE06 the path dips at least 0.47 eV under its end on that side of the top, so the barrier from that dip is higher.", "In r²SCAN another route's end, with the products placed otherwise, lies 0.59 eV under this one's, so the barrier from there is that much higher.", "The two paths differ in whether O123–Hf211 changes, so some of the functionals' spread may come from that."], "conventions": "The reaction energy is the end's less the start's. Each is this route's own local minimum, with the reactants or the products side by side, and their lowest form can lie well under it. Atoms keep their numbers in the clean stack, but for added ones and the site's own H, which follow those, and z runs across the layers. Each near atom is given in one periodic image, so a bond may cross the cell's edge. An IAO charge is an atom's charge in our DFT code's intrinsic atomic orbitals.", "bonds_in_HSE06": {"broken": ["Si4–F238", "Hf153–O230", "O158–Hf215", "Hf213–O239", "O239–H241"], "formed": ["Si4–O239", "O123–Hf211", "O125–H241", "Hf153–F238", "Hf179–O181"]}, "barrier_eV": {"HSE06": 1.83, "HISS": 1.94, "r²SCAN": 1.85, "r²SCAN+rVV10": 1.83, "RPBE": 1.84}, "reverse_barrier_eV": {"HSE06": 0.49, "HISS": 0.59, "r²SCAN": 0.46, "r²SCAN+rVV10": 0.42, "RPBE": 0.37}, "reaction_energy_eV": {"HSE06": 1.34, "HISS": 1.35, "r²SCAN": 1.39, "r²SCAN+rVV10": 1.41, "RPBE": 1.47}, "eV over the neutral passivated site alone and H₂O in the gas": {"start": {"HSE06": -0.78, "HISS": -0.92, "r²SCAN": -1.05, "r²SCAN+rVV10": -1.3, "RPBE": -0.18}, "top": {"HSE06": 1.05, "HISS": 1.02, "r²SCAN": 0.8, "r²SCAN+rVV10": 0.53, "RPBE": 1.66}, "end": {"HSE06": 0.56, "HISS": 0.43, "r²SCAN": 0.34, "r²SCAN+rVV10": 0.11, "RPBE": 1.29}}, "agreement_of_the_functionals": {"spread_of_the_barrier": "0.11 eV, or 6% of HSE06's barrier", "all_give_the_reaction_energy_one_sign": true}, "paths": {"HSE06": {"distance_along_it_angstrom": [0.0, 2.68, 7.32, 9.51, 12.32, 14.79, 17.54], "uncorrected_energy_eV": [0.0, 0.84, 1.87, 1.66, 0.88, 1.27, 1.34], "lengths_angstrom": {"Si4–F238": [1.61, 1.62, 1.75, 3.17, 3.97, 3.64, 3.5], "Si4–O239": [3.83, 3.26, 1.72, 1.65, 1.65, 1.68, 1.64], "O123–Hf211": [3.04, 2.54, 2.33, 2.36, 3.06, 2.89, 2.4], "O125–H241": [5.84, 5.35, 3.38, 3.5, 3.46, 2.98, 1.03], "Hf153–O230": [2.57, 2.67, 2.86, 2.79, 2.78, 2.77, 3.06], "Hf153–F238": [4.49, 4.51, 4.95, 4.29, 2.34, 2.74, 2.09], "O158–Hf215": [2.34, 2.39, 2.41, 2.23, 2.19, 2.22, 3.14], "Hf179–O181": [3.37, 3.07, 2.57, 2.82, 3.21, 3.11, 2.23], "Hf213–O239": [2.27, 2.52, 4.44, 4.4, 4.87, 4.79, 4.62], "F238–H241": [2.97, 3.25, 2.26, 1.46, 1.79, 1.0, 1.36], "O239–H241": [0.96, 0.98, 0.96, 0.98, 0.97, 1.42, 2.69]}}, "r²SCAN": {"distance_along_it_angstrom": [0.0, 2.28, 6.35, 8.95, 12.02, 14.53, 17.73], "uncorrected_energy_eV": [0.0, 0.01, 1.66, 1.89, 1.46, 1.51, 1.39], "lengths_angstrom": {"Si4–F238": [1.61, 1.61, 1.67, 1.75, 3.71, 3.7, 3.47], "Si4–O239": [3.8, 3.75, 1.83, 1.73, 1.66, 1.69, 1.65], "O125–H241": [5.85, 4.74, 4.54, 3.41, 3.7, 3.06, 1.04], "Hf153–O230": [2.55, 2.54, 2.88, 2.84, 2.75, 2.7, 3.05], "Hf153–F238": [4.51, 4.53, 4.34, 4.92, 3.61, 2.67, 2.11], "O158–Hf215": [2.34, 2.35, 2.4, 2.38, 2.14, 2.2, 3.03], "Hf179–O181": [3.28, 3.23, 2.56, 2.56, 2.86, 3.45, 2.23], "Hf213–O239": [2.27, 2.27, 3.64, 4.45, 4.65, 4.78, 4.62], "F238–H241": [2.93, 4.44, 2.4, 2.31, 1.64, 1.03, 1.34], "O239–H241": [0.96, 1.0, 1.01, 0.96, 0.98, 1.36, 2.65]}}}, "hydrogen's_vibrations_in_r²SCAN": {"moving_atoms_with_all_others_held": ["H241"], "harmonic_modes_per_cm": {"start": [425, 1047, 3681], "top": ["307i", 1095, 3638], "end": [893, 1373, 2233]}, "zero_point_energy_to_add_eV": {"barrier": {"H": -0.026, "D": -0.018}, "reverse_barrier": {"H": 0.015, "D": 0.01}, "reaction_energy": {"H": -0.041, "D": -0.029}}}, "rates": {"about": "Estimates as (kT/h) exp(−barrier/kT), with any zero-point term above, and with no entropy or tunnelling. They are for atoms that already lie as at that end, so the supply of a reactant isn't in them. A barrier under 0.15 eV has none, nor has a path with no top between its ends, or an end that is held or that lies over a dip. The isotope ratio is from the harmonic partition functions of the modes above. An error of 0.1 eV is a factor of 18 at 125 °C, and of 6 at 400 °C.", "forward at 125 °C": {"log10_per_second": {"HSE06": -9.9, "HISS": -11.3, "r²SCAN": -10.2, "r²SCAN+rVV10": -9.9, "RPBE": -10.0}, "spread_in_decades": 1.4, "rate_over_that_with_D_for_every_moving_H": 1.5}, "forward at 400 °C": {"log10_per_second": {"HSE06": -0.4, "HISS": -1.2, "r²SCAN": -0.5, "r²SCAN+rVV10": -0.4, "RPBE": -0.4}, "spread_in_decades": 0.8, "rate_over_that_with_D_for_every_moving_H": 1.4}, "reverse at 125 °C": {"log10_per_second": {"r²SCAN": 6.9, "r²SCAN+rVV10": 7.4, "RPBE": 8.0}, "spread_in_decades": 1.1, "rate_over_that_with_D_for_every_moving_H": 0.9}, "reverse at 400 °C": {"log10_per_second": {"r²SCAN": 9.6, "r²SCAN+rVV10": 9.9, "RPBE": 10.3}, "spread_in_decades": 0.7, "rate_over_that_with_D_for_every_moving_H": 1.1}}, "electrons_in_HSE06": {"gap of Si, eV": 1.13, "start": {"iao_charges": {"F238": -0.54, "O239": -0.69, "H240": 0.39, "H241": 0.4, "Si4": 1.09}}, "top": {"iao_charges": {"F238": -0.61, "O239": -0.79, "H240": 0.39, "H241": 0.39, "Si4": 1.11}}, "end": {"iao_charges": {"F238": -0.53, "O239": -0.83, "H240": 0.37, "H241": 0.4, "Si4": 1.06}}}, "ends_in_HSE06": {"start": [{"atom": "F238", "bonds_angstrom": {"Si4": 1.609}}, {"atom": "O239", "bonds_angstrom": {"H241": 0.96, "H240": 0.999, "Hf213": 2.27}, "bond_angles_degrees": [108.7, 116.5, 120.4]}, {"atom": "H240", "bonds_angstrom": {"O239": 0.999}}, {"atom": "H241", "bonds_angstrom": {"O239": 0.96}}, {"atom": "Si4", "bonds_angstrom": {"F238": 1.609, "O117": 1.631, "Si12": 2.319, "Si11": 2.322}, "bond_angles_degrees": [104.2, 106.1, 107.1, 108.3, 111.1, 119.5]}], "end": [{"atom": "F238", "bonds_angstrom": {"Hf153": 2.094}}, {"atom": "O239", "bonds_angstrom": {"H240": 0.98, "Si4": 1.641}, "bond_angles_degrees": [115.3]}, {"atom": "H240", "bonds_angstrom": {"O239": 0.98}}, {"atom": "H241", "bonds_angstrom": {"O125": 1.031}}, {"atom": "Si4", "bonds_angstrom": {"O117": 1.63, "O239": 1.641, "Si11": 2.308, "Si12": 2.336}, "bond_angles_degrees": [99.8, 106.9, 107.2, 111.6, 115.0, 116.0]}]}, "near_atoms_in_HSE06_angstrom": {"start": {"H241": [-2.36, 1.29, -0.31], "O239": [-2.94, 1.68, -0.97], "O134": [-1.1, -0.67, -1.61], "Si4": [-0.16, 1.82, 1.67], "F238": [0.51, 1.03, 0.44], "Hf179": [0.02, 0.6, -2.68], "H240": [-3.88, 1.6, -0.65], "O197": [1.38, -0.73, -2.07], "O118": [-1.37, -2.32, 1.2], "O117": [-1.21, 2.92, 1.07], "O202": [-0.52, 2.41, -1.84], "Si11": [-1.44, 0.28, 2.85], "Si3": [-2.6, -1.31, 1.54], "O125": [3.22, -1.12, 0.04], "O121": [-3.33, -0.91, 0.16], "O181": [2.27, 2.75, -1.38], "Hf174": [-3.11, -1.39, -1.78], "Si7": [3.3, -1.5, 1.61], "Hf147": [3.56, -1.1, -1.9], "Si12": [1.41, 3.1, 2.79], "O158": [2.46, -3.03, -2.01], "O196": [-3.27, -0.05, -3.33], "Hf211": [0.84, 3.91, -2.13], "Si1": [-2.39, 4.07, 1.31], "O204": [3.81, 0.78, -2.61], "O116": [3.98, 3.15, 0.94], "Si15": [4.15, 0.34, 2.77], "Hf153": [4.19, 2.56, -1.63], "O119": [-2.84, 4.4, -0.19], "Hf213": [-2.37, 3.62, -1.99], "Si5": [2.92, 4.34, 1.42], "O123": [2.48, 5.17, 0.09], "O126": [5.43, 1.57, -0.22], "Si8": [5.12, 1.98, 1.32], "Hf215": [2.08, -3.02, -4.32], "O230": [-4.36, 2.92, -2.63], "Hf165": [-3.73, 1.77, -4.23]}, "top, those over 0.1 Å from the start": {"H241": [0.0, 0.0, 0.0], "O239": [0.14, 0.95, -0.07], "O134": [-0.98, -0.67, -1.65], "Si4": [-0.02, 1.49, 1.56], "F238": [1.22, 0.3, 1.88], "Hf179": [0.25, 0.73, -2.51], "H240": [-0.84, 2.41, -0.7], "O197": [1.49, -0.73, -2.1], "O117": [-1.14, 2.76, 1.02], "O202": [-0.76, 2.61, -1.66], "O181": [1.95, 2.46, -1.65], "Hf174": [-2.99, -1.32, -1.74], "Si7": [3.21, -1.56, 1.62], "Hf147": [3.66, -1.07, -1.86], "Si12": [1.3, 3.01, 2.74], "O196": [-3.23, 0.08, -3.22], "Hf211": [0.88, 4.14, -1.95], "Si1": [-2.33, 3.86, 1.28], "O116": [3.8, 3.02, 0.77], "Hf153": [3.99, 2.55, -1.56], "O119": [-2.81, 4.22, -0.22], "Hf213": [-2.43, 3.92, -2.13], "Si5": [2.72, 4.2, 1.3], "O123": [2.18, 4.86, -0.15], "O126": [5.18, 1.4, -0.33], "Si8": [4.99, 1.85, 1.22], "Hf215": [2.19, -2.9, -4.41], "O230": [-4.27, 3.03, -2.58]}, "end, those over 0.1 Å from the start": {"H241": [2.87, 0.08, 0.17], "O239": [0.28, 0.79, 0.34], "O134": [-0.88, -0.6, -1.53], "Si4": [-0.28, 1.68, 1.6], "F238": [2.85, 1.44, 0.05], "Hf179": [0.34, 0.77, -2.58], "H240": [-0.38, 0.2, -0.08], "O197": [1.57, -0.77, -2.12], "O202": [-0.67, 2.52, -1.82], "Si11": [-1.54, 0.25, 2.91], "O125": [3.08, -0.93, 0.15], "O181": [1.89, 2.27, -2.01], "Hf174": [-2.84, -1.32, -1.73], "Si7": [3.23, -1.51, 1.73], "Hf147": [3.68, -1.25, -1.89], "Si12": [1.31, 2.94, 2.75], "O158": [2.66, -3.07, -1.55], "O196": [-3.18, 0.02, -3.23], "Hf211": [0.85, 3.96, -2.01], "O204": [3.95, 0.66, -2.62], "O116": [4.1, 3.29, 1.13], "Hf153": [3.95, 2.33, -1.49], "Hf213": [-2.31, 3.77, -2.07], "Si5": [2.75, 4.18, 1.37], "O123": [2.22, 4.63, -0.16], "Hf215": [2.17, -2.98, -4.65], "O230": [-4.14, 2.93, -2.57]}}, "other_routes_in_r²SCAN": ["Its top lies 0.06 eV under the given one's, and in it O125–H241 also forms and F238–H241 doesn't change as named.", "Its top lies 0.07 eV over the given one's, and in it O125–H241 also forms and F238–H241 doesn't change as named."], "run_times": ["r²SCAN relaxation in our DFT code (237 atoms): 120 s on 16 vCPUs (AMD EPYC).", "r²SCAN single point with a search for lower states in our DFT code, 2 runs (237 atoms): 243 to 294 s each on 16 vCPUs (AMD EPYC).", "sketches of the reaction's routes from a model of springs: 5 s on 2 vCPUs (AMD EPYC).", "searches for saddles and their ends with a learned potential, and not DFT (240 atoms): 136 s on one shared H100.", "r²SCAN single point in our DFT code, 7 runs (240 atoms): 94 to 146 s each on 16 vCPUs (AMD EPYC, AMD EPYC 9755, Intel Xeon, Intel Xeon Platinum 8488C).", "r²SCAN relaxation of a reaction's end in our DFT code, 5 runs (237 to 240 atoms): 208 to 898 s each on 16 vCPUs (AMD EPYC, Intel Xeon, Intel Xeon Platinum 8375C).", "r²SCAN relaxation of a reaction's end in our DFT code, 10 runs (240 atoms): 13 to 23 s each on one H100.", "search of the reaction's routes with the learned potential PET-MAD (240 atoms): 930 s on 16 vCPUs (Intel Xeon).", "r²SCAN elastic band in our DFT code, 3 runs (240 atoms): 80 to 142 s each on one H100.", "r²SCAN single point with a search for lower states in our DFT code, 3 runs (240 atoms): 16 to 23 s each on one H100.", "HSE06 relaxation in our DFT code (237 atoms): 712 s on 16 vCPUs (AMD EPYC).", "HSE06 single point with a search for lower states in our DFT code, 2 runs (237 atoms): 1,194 to 2,140 s each on 32 vCPUs (AMD EPYC, Intel Xeon).", "HSE06 relaxation of a reaction's end in our DFT code, 2 runs (240 atoms): 21 to 29 s each on one H100.", "HSE06 elastic band in our DFT code (240 atoms): 235 s on one H100.", "HSE06 single point with a search for lower states in our DFT code, 3 runs (240 atoms): 62 to 64 s each on one H100.", "HSE06 relaxation of a reaction's end in our DFT code (237 atoms): 874 s on 16 vCPUs (Intel Xeon).", "HISS single point with a search for lower states in our DFT code, 3 runs (240 atoms): 98 to 123 s each on one H100.", "HISS single point with a search for lower states in our DFT code, 2 runs (237 atoms): 1,365 to 2,281 s each on 32 vCPUs (AMD EPYC, Intel Xeon).", "RPBE single point with a search for lower states in our DFT code, 3 runs (240 atoms): 12 to 17 s each on one H100.", "RPBE single point with a search for lower states in our DFT code, 2 runs (237 atoms): 136 to 220 s each on 16 vCPUs (AMD EPYC).", "r²SCAN+rVV10 single point with a search for lower states in our DFT code, 3 runs (240 atoms): 16 to 20 s each on one H100.", "r²SCAN+rVV10 single point with a search for lower states in our DFT code, 2 runs (237 atoms): 256 to 449 s each on 16 vCPUs (AMD EPYC, Intel Xeon).", "r²SCAN displacements of hydrogen in our DFT code, 3 runs (240 atoms): 359 to 421 s each on 16 vCPUs (AMD EPYC 9755)."]}